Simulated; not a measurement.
{"formula": "Mn6Co5Pt", "space_group": "Immm", "property": "Bader charges", "method": {"name": "r²SCAN, with Bader's analysis of the density", "program": "our DFT code", "known_error": "In our tests on over 100 crystals, our DFT code's and VASP's mean charges of an element differed by 0.01 e in the median, and by about 0.3 e at most, in perchlorates, where our DFT code's match a calculation with all the electrons."}, "notes": ["Sites are numbered by element in the order of the structure's list, and are given only where an element's atoms differ by 0.05 e or more.", "A Bader charge is not an oxidation state: in a salt it's usually smaller, and in an alloy it also counts how the atoms share the space.", "Our own script averages the atoms' charges, and gives any maximum of the density on a bond between two like atoms of a non-metal or metalloid to those atoms.", "Electrons between the atoms, as in an electride, count as an atom's unless the density has a maximum there.", "The values leave out spin–orbit coupling.", "The remaining notes are on the crystal's structure and ground state.", "r²SCAN puts the magnetic metals Cr, Fe and Co too low in energy beside many of their compounds, so one that has been made can seem unstable, most of all where that element is among its competing phases.", "r²SCAN can give a metal moments that are too large, or that the real one lacks, and can choose the wrong order.", "r²SCAN's large moments on Mn made several metals' volumes over 5% too large in our tests."], "structure": {"cell": {"a": 4.09, "b": 5.802, "c": 12.247}, "sites": [["Mn", "4g", 0, 0.2357, 0], ["Mn", "8l", 0, 0.257, 0.3283], ["Co", "2b", 0, 0.5, 0.5], ["Co", "4i", 0, 0, 0.1674], ["Co", "4j", 0.5, 0, 0.3349], ["Pt", "2c", 0.5, 0.5, 0]], "relaxed_in": "r²SCAN", "starting_structure": "a calculated one from the Alexandria database"}, "values": {"mean_charges_e": {"Mn": 0.57, "Co": -0.41, "Pt": -1.39}, "charges_of_unlike_sites_e": {"Mn1": 0.61, "Mn2": 0.55, "Co1": -0.36, "Co2": -0.49, "Co3": -0.34}, "mean_basin_volumes_Å3": {"Mn": 10.5, "Co": 12.6, "Pt": 19.1}}, "ground_state": {"method": "r²SCAN", "program": "our DFT code", "energy_above_hull_meV_per_atom": 70, "magnetic_order": "ferromagnetic"}, "run_times": {"this_property": ["Our DFT code, r²SCAN single point with Bader charges (12 atoms, 576 k-points, spin-polarised): 39 s on 16 vCPUs (AMD EPYC)."]}}